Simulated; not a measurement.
{"formula": "Li2ThSnCl8", "space_group": "P-1", "property": "relaxed structure and formation energy", "method": {"name": "r²SCAN+rVV10", "program": "our DFT code"}, "notes": ["The values with spin–orbit coupling rest on a further run, with no atom moved. All the others leave it out. In our tests on ThN and ThTe, the coupling raised the formation energy by 0.01 eV per atom in our DFT code, but by 0.06 and 0.03 in VASP.", "The hull is built from a list of measured and predicted phases of these elements, in the same method. Most of those were relaxed by a learned potential and then loosely by DFT, which in a few left the potential's cell as it was.", "In our tests the cohesive energies of Th to Cm missed by up to 1 eV per atom.", "A label such as Cl1 counts that element's sites, in the structure's order.", "The formation energy is relative to bcc Li, fcc Th, grey Sn and Cl₂ molecules.", "Our list of phases has no other structure of this formula, so none was compared.", "Thorium has no stable isotope, so this crystal is radioactive.", "The gap of a halide in r²SCAN+rVV10 is typically 25 to 35% too narrow, by our tests."], "values": {"formation_energy_eV_per_atom": -2.009, "energy_above_hull_meV_per_atom": 83, "cohesive_energy_eV_per_atom": 3.97, "band_gap_eV": 3.49, "gap_is_direct": false, "least_direct_gap_eV": 3.65, "density_g_per_cm3": 3.27, "volume_Å3_per_atom": 27.4, "magnetic_order": "none", "formation_energy_with_spin_orbit_eV_per_atom": -2.006, "band_gap_with_spin_orbit_eV": 3.45, "least_direct_gap_with_spin_orbit_eV": 3.56, "dimensions_of_bonding": 3, "is_polar": false, "nearest_neighbours_Å": {"Li–Cl": 2.32, "Th–Cl": 2.66, "Sn–Cl": 2.76}, "neighbours": {"Li": "4 Cl at 2.32 to 2.44 Å [LiCl₄ tetrahedron, angles 98 to 129°]", "Th": "6 Cl (2 at 2.66, 2 at 2.69 and 2 at 2.75 Å) [ThCl₆ octahedron, angles 83 to 97°]", "Sn": "6 Cl (2 at 2.76, 2 at 2.86 and 2 at 2.91 Å) [SnCl₆ octahedron, angles 77 to 103°]", "Cl1": "1 Th at 2.69 Å and 1 Sn at 2.86 Å", "Cl2": "1 Li at 2.44 Å, 1 Th at 2.75 Å and 1 Sn at 2.91 Å", "Cl3": "1 Li at 2.35 Å and 1 Th at 2.66 Å", "Cl4": "2 Li at 2.32 and 2.33 Å (82° apart) and 1 Sn at 2.76 Å"}, "shortest_distances_of_other_pairs_Å": {"Li–Li": 3.06}, "lowest_mixture_of_other_formulas": [{"formula": "ThCl4", "space_group": "I4_1/a", "share_of_atoms": 0.417, "formation_energy_eV_per_atom": -2.589, "structure_is_from": "the Materials Project"}, {"formula": "LiCl", "space_group": "Fm-3m", "share_of_atoms": 0.333, "formation_energy_eV_per_atom": -2.126, "structure_is_from": "the Materials Project"}, {"formula": "SnCl2", "space_group": "Pnma", "share_of_atoms": 0.25, "formation_energy_eV_per_atom": -1.218, "structure_is_from": "the Materials Project"}], "energy_above_that_mixture_meV_per_atom": 83}, "structure": {"cell": {"a": 6.309, "b": 6.535, "c": 8.562, "alpha": 72.21, "beta": 90.04, "gamma": 78.61}, "sites": [["Li", "2i", 0.4535, 0.363, 0.6716], ["Th", "1a", 0, 0, 0], ["Sn", "1b", 0, 0, 0.5], ["Cl", "2i", 0.1088, 0.2382, 0.1817], ["Cl", "2i", 0.1011, 0.2592, 0.7024], ["Cl", "2i", 0.3952, 0.7465, 0.0572], ["Cl", "2i", 0.4122, 0.7403, 0.5533]], "relaxed_in": "r²SCAN+rVV10", "before_relaxation": {"source": "a calculated one from the Alexandria database", "space_group": "P-1", "cell": {"a": 6.678, "b": 6.932, "c": 8.658, "alpha": 73.2, "beta": 89.86, "gamma": 78.57}, "sites": [["Li", "2i", 0.4562, 0.3632, 0.6718], ["Th", "1a", 0, 0, 0], ["Sn", "1b", 0, 0, 0.5], ["Cl", "2i", 0.1124, 0.2176, 0.1851], ["Cl", "2i", 0.1365, 0.2196, 0.7152], ["Cl", "2i", 0.3639, 0.7437, 0.0695], ["Cl", "2i", 0.3765, 0.7249, 0.5466]]}}, "notes_on_the_results": {"notes": ["DFT reaches this structure both by itself and after a learned potential has taken the relaxation's first steps. No distortion of lower symmetry was looked for, except any that an order of spins or orbitals brings, so the crystal may be unstable against one.", "Through its 4 Cl, Li shares an edge with 1 Li, and corners with 2 Th and 3 Sn. Through its 6 Cl, Th shares edges with 2 Sn, and corners with 4 Li. Through its 6 Cl, Sn shares edges with 2 Th, and corners with 6 Li.", "No moments survive from a start with parallel spins.", "The band gap is indirect, from the zone-boundary point k = (0.5, 0, −0.5) to Γ. The least direct gap lies at the zone-boundary point k = (0.5, 0, −0.5). Here k is in the reciprocal axes of the conventional cell."], "on_the_method": {"known_error": "On compounds with a large volume per atom in our tests, it missed measured formation enthalpies by 0.06 eV per atom and volumes by 1.7% on average. Its competing phases and elements may have used any of our builds. Put on one zero, their energies agreed within 0.13 meV per atom in nine of ten, but about one magnetic run in fifty ended in another state."}}, "run_times": {"relaxation_and_ground_state": ["The learned potential PET-MAD, first guess at the structure, which DFT may not use (12 atoms): 15 s on 4 vCPUs (AMD EPYC).", "Our DFT code, r²SCAN+rVV10 single point, 3 runs (12 atoms): from 11 s (120 k-points) to 14 s (36 k-points, spin-polarised) on 16 vCPUs (Intel Xeon), summing to 39 s.", "Our DFT code, r²SCAN+rVV10 single point (12 atoms, 24 k-points): 9 s on 4 vCPUs (Intel Xeon).", "Our DFT code, r²SCAN+rVV10 relaxation, 3 runs (12 atoms): from 9 s (36 k-points, 6 steps) to 12 s (18 k-points, 6 steps) on 16 vCPUs, summing to 30 s.", "Our DFT code, r²SCAN+rVV10 single point with band energies, 3 runs (12 atoms, 40 k-points): from 7 s (bands at 15 k-points) to 15 s (bands at 145 k-points) on 16 vCPUs (Intel Xeon), summing to 34 s.", "Our DFT code, r²SCAN+rVV10+SOC single point with band energies (12 atoms, 24 k-points, bands at 12 k-points): 18 s on 16 vCPUs (Intel Xeon).", "Together these used 34 vCPU-minutes."]}}